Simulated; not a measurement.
{"formula": "Rb3KMg2Sn2", "space_group": "Pm", "property": "refractive index and optical absorption", "method": {"name": "r²SCAN by independent particles, moved to HSE06's gap, without excitons, local fields, phonons or spin–orbit coupling", "program": "dft", "known_error": "In our tests on 54 crystals with direct gaps over 1.2 eV, it missed the refractive index measured below the gap by 3% on average, while Abbe numbers were about a quarter too high, and absorption near the edge was often only half the measured."}, "caution": "The crystal's structure or ground state is in some doubt; see the notes after the results.", "structure": {"cell": {"a": 7.193, "b": 6.641, "c": 7.303, "beta": 103.91}, "sites": [["Rb", "1a", 0, 0, 0], ["Rb", "1a", 0.3428, 0, 0.6649], ["Rb", "1b", 0.0747, 0.5, 0.3894], ["K", "1b", 0.7307, 0.5, 0.724], ["Mg", "2c", 0.5388, 0.2499, 0.1974], ["Sn", "1a", 0.7861, 0, 0.4504], ["Sn", "1b", 0.2947, 0.5, 0.9413]], "relaxed_in": "r²SCAN", "starting_structure": "a calculated one from the Open Quantum Materials Database"}, "values": {"refractive_index_at_long_wavelengths": 3.29, "electronic_permittivity": 10.8, "refractive_index_at_589_nm": 3.36, "refractive_index_at_589_nm_by_polarisation": {"at 50° from a": 3.78, "at 36° from c": 2.28, "along b": 3.85}, "birefringence_at_long_wavelengths": 0.644, "birefringence_at_589_nm": 1.577, "abbe_number": null, "onset_of_direct_absorption_at_1_per_μm_eV": 0.84, "onset_above_band_gap_eV": 0.4, "onset_of_direct_absorption_at_10_per_μm_eV": 1.49, "direct_absorption_at_589_nm_per_μm": 64, "efficiency_of_an_ideal_solar_cell_0.5_μm_thick_by_direct_absorption_percent": 9.1}, "ground_state": {"method": "r²SCAN", "program": "dft", "energy_above_hull_meV_per_atom": 2, "magnetic_order": "none"}, "notes_on_the_results": {"notes": ["Every transition is moved up by 0.08 eV, which makes the least direct gap 0.76 eV, as in HSE06. The band gap in HSE06 is 0.44 eV, and without phonons nothing is absorbed between the two.", "The transition across r²SCAN's least direct gap, at Γ, is weak: its Kane energy 2|p|²/m is 0.03 eV, as a mean over polarisations. The first transition at that point whose mean Kane energy is 1 eV or more lies 0.07 eV higher.", "Some polarisation reaches 1 per μm at 0.80 eV, and at 1.00 eV all of them do, a spread of 0.19 eV. The first polarisation lies at 31° from c and the last at 47° from a, 88° apart.", "Up to 8 eV, the mean ε₂, smoothed by 0.1 eV, has peaks of 21 at 1.9 eV and 7.3 at 3.9 eV.", "Light of 589 nm lies above the direct gap, so the index there is the real part of a complex one, which we haven't tested and which can change fast with the wavelength. The mean index doesn't rise from 656 nm to 486, where it is 4.23 and 1.61, so it has no Abbe number.", "Sunlight (AM1.5G) offers 66.8 mA/cm² above the band gap of 0.44 eV, of which a film 500 nm thick on a mirror, with no reflection at its front, absorbs 53.2 by direct transitions. With only the radiative loss of a perfect absorber with that gap, a film's efficiency would be 9.1%.", "The onsets share the error of HSE06's gap. In our tests on 27 semiconductors to which it gave under 1 eV, HSE06 missed the measured gap by 0.2 eV on average.", "The remaining notes are on the crystal's structure and ground state.", "In r²SCAN, a gap as narrow as this crystal's is often half the real one, or less."]}, "run_times": {"this_property": ["HSE06 single point with band energies (8 atoms, 40 k-points, bands at 5 k-points): 26 s on 16 vCPUs (Intel Xeon).", "r²SCAN single point with independent-particle optics (8 atoms, 90 k-points, 99 bands, k·p interpolation between the k-points): 3.1 min on 4 vCPUs (Intel Xeon).", "r²SCAN single point with independent-particle optics (8 atoms, 90 k-points, 1 k-point for the optics, 15 empty bands): 75 s on 4 vCPUs (Intel Xeon).", "Together these used 24 vCPU-minutes."]}}